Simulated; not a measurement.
{"formula": "SmCuSn", "space_group": "P6_3/mmc", "property": "Mössbauer parameters", "of": {"nucleus": "119Sn"}, "method": {"name": "r²SCAN", "program": "our DFT code", "known_error": "In our tests its isomer shifts missed 27 measured ones by 0.12 mm/s on average, and its splittings were typically a quarter off, and too large for tin(II)."}, "notes": ["The parameters are for atoms at rest. Velocities are for the γ ray of 23.87 keV. The splitting has the sign of eQVzz, for the excited level's tabulated quadrupole moment Q of −132 mb (Stone, IAEA, INDC(NDS)-0833, 2021).", "The isomer shift is against CaSnO₃ or SnO₂, from the density at the nucleus by a straight line that is fitted to the measured shifts of 27 sites. How well it ranks similar crystals hasn't been tested. Any hyperfine field from the 4f moments of Sm is left out.", "Spin–orbit coupling is left out, which can move the gradients at and beside Sn. In our tests it moved some heavy elements' by next to nothing, and Bi's in Bi₂Se₃ by over half.", "The remaining notes are on the crystal's structure and ground state.", "A real form can lie above another if it is made at high pressure or temperature. DFT can also misrank two forms, as r²SCAN puts rutile above anatase, and hcp Co above bcc.", "Sm is calculated as trivalent, with its 4f electrons held in the core, so their moment and levels are left out. Its PAW file is pslibrary's, regenerated with an added f projector that was set by agreement with VASP.", "The ground state's values with spin–orbit coupling are our DFT code's without it, plus the changes that VASP finds in r²SCAN, since our DFT code can't add it with our PAW files that hold 4f electrons in the core."], "values": {"sites": {"Sn": {"isomer_shift_mm_per_s": 1.67, "quadrupole_splitting_mm_per_s": -0.12, "Vzz_1e21_V_per_m2": 1.44, "asymmetry": 0, "Vzz_axis": "along c"}}}, "structure": {"cell": {"a": 4.498, "c": 7.825}, "sites": [["Sm", "2a", 0, 0, 0], ["Cu", "2c", "1/3", "2/3", 0.25], ["Sn", "2d", "1/3", "2/3", 0.75]], "relaxed_in": "r²SCAN", "starting_structure": "a calculated one from the Materials Project"}, "ground_state": {"method": "r²SCAN", "program": "our DFT code", "energy_above_hull_meV_per_atom": 38, "magnetic_order_without_4f_moments": "none"}, "notes_on_the_results": {"notes": ["At Sn, a coarser mesh of k-points changes the quadrupole splitting by 0.01 mm/s.", "By Löwdin's projections, Sn's valence shell holds 1.38 s and 3.46 p electrons, of which the p orbital along the axis of Vzz holds 1.17 electrons, and the two across it 1.14 each on average. These counts move charge from anions to cations, so they compare only between sites with like neighbours, and to about 0.03 electron. In our tests an imbalance of under 0.2 electron followed the gradient poorly. In a few test crystals an s electron was worth about +3.6 mm/s of shift, and a p electron −0.4.", "The remaining notes are on the crystal's structure and ground state.", "The crystal lies 38 meV per atom above another structure of this formula, one built by analogy with a form of SmAuSn, in space group F-43m."]}, "run_times": {"this_property": ["Our DFT code, r²SCAN single point with electric field gradients (6 atoms, 3,564 k-points): 11 s on 16 vCPUs (AMD EPYC).", "Our DFT code, r²SCAN single point with electric field gradients (6 atoms, 1,568 k-points): 19 s on 4 vCPUs (AMD EPYC).", "Our DFT code, r²SCAN single point (6 atoms, 847 k-points): 19 s on 4 vCPUs (AMD EPYC).", "Together these used 5.5 vCPU-minutes."]}}